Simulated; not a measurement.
{"formula": "CoIn2IO8", "space_group": "Cmmm", "property": "orbital make-up of the electronic states", "method": {"name": "r²SCAN, with Löwdin's projections of the states", "program": "our DFT code", "known_error": "In our tests on 61 crystals, our DFT code and VASP agreed within 0.05 eV on a centre and 1 point on a share nine times in ten, but another choice of orbitals often changes a share by 10 to 60% of itself, and typically moves a centre by 0.1 eV, or by 0.3 for an early metal's d and 0.7 for a metal's p."}, "notes": ["Our DFT code projects the states on free atoms' orbitals, made orthogonal by Löwdin's method, and our own script averages over energy, so counts and shares are approximate.", "A shell's centre is the mean energy of the middle 80% of its filled states, over all its element's atoms, and its marks are the means around their 10% and 90% points. Its count includes its share of the bonds, so a formally empty shell has one too.", "What a shell has below the lowest energy that is counted, as in the 2s bands of N, O and F, is left out, so its count can be short.", "Energies are from the valence-band top, and states are counted down to −12 eV, or −17 for In 5s. A shell may have gaps between its marks, so its centre is a mean and needn't be a level. Weight in a distant band can pull a mark far out, and the centre too.", "The shares of the highest filled and the lowest empty state are means over any states that are degenerate with them. Those within 0.3 eV can differ, since a flatter band nearby can outweigh that state.", "The rest of the states lies in shells that aren't named, such as most elements' outer s, or in no orbital, as between the atoms. Most metals' empty p shells aren't projected on, so their neighbours' counts and shares take in part of that weight.", "These states are calculated without spin–orbit coupling, which would split I 5p and In 5p.", "The remaining notes are on the crystal's structure and ground state.", "r²SCAN can choose the wrong magnetic order, or give one to a crystal that really has none."], "caution": "The crystal's structure or ground state is in some doubt; see the notes after the results.", "values": {"filled_shells": {"Co 3d": {"electrons_per_atom": 6.9, "centre_eV": -3.3, "lower_mark_eV": -5.7, "upper_mark_eV": -0.6}, "In 5s": {"electrons_per_atom": 0.5, "centre_eV": -5.62, "lower_mark_eV": -8.3, "upper_mark_eV": -2.7}, "In 5p": {"electrons_per_atom": 0.7, "centre_eV": -4.14, "lower_mark_eV": -7.7, "upper_mark_eV": -1.7}, "I 5p": {"electrons_per_atom": 1.4, "centre_eV": -6.91, "lower_mark_eV": -7.8, "upper_mark_eV": -4.7}, "O 2p": {"electrons_per_atom": 4.9, "centre_eV": -2.87, "lower_mark_eV": -6.3, "upper_mark_eV": -0.9}}, "shares_within_0.3_eV_of_the_valence_band_top_percent": {"O 2p": 60, "Co 3d": 30, "In 5p": 1, "In 5s": 1, "the rest": 7}, "shares_within_0.3_eV_of_the_conduction_band_bottom_percent": {"Co 3d": 79, "O 2p": 17, "In 5s": 2, "In 5p": 1, "the rest": 1}, "shares_of_the_highest_filled_state_percent": {"O 2p": 65, "Co 3d": 27, "In 5p": 1, "the rest": 6}, "shares_of_the_lowest_empty_state_percent": {"Co 3d": 80, "O 2p": 15, "In 5s": 2, "In 5p": 2, "the rest": 1}}, "structure": {"cell": {"a": 6.509, "b": 6.874, "c": 6.391}, "sites": [["Co", "2a", 0, 0, 0], ["In", "4l", 0, 0.5, 0.2434], ["I", "2d", 0, 0, 0.5], ["O", "4g", 0.2826, 0, 0], ["O", "4h", 0.2892, 0, 0.5], ["O", "8n", 0, 0.1808, 0.2775]], "relaxed_in": "r²SCAN", "starting_structure": "a calculated one from the Alexandria database"}, "ground_state": {"method": "r²SCAN", "program": "our DFT code", "energy_above_hull_meV_per_atom": 44, "magnetic_order": "antiferromagnetic"}, "repeats": [{"of": "the analysis of the shells", "report": ["Our own script projected VASP's r²SCAN states of our DFT code's structure on free atoms' orbitals, made orthogonal by Löwdin's method, so counts and shares are approximate.", "Filled states per atom, of the shells that this analysis covers, with their centre, and in brackets their mean energies around the 10% and the 90% mark: Co 3d, 6.9 electrons at −3.30 eV (−5.65 to −0.64); In 5s, 0.5 electrons at −5.60 eV (−8.31 to −2.69); In 5p, 0.7 electrons at −4.13 eV (−7.67 to −1.66); I 5p, 1.4 electrons at −6.90 eV (−7.78 to −4.64); O 2p, 4.9 electrons at −2.87 eV (−6.29 to −0.91).", "Energies are from the valence-band top, and states are counted down to −12 eV, or −17 for In 5s. A shell may have gaps between its marks, and a little weight in a distant band can pull either one far out."]}, {"of": "the analysis of the band edges", "report": ["Our own script projected VASP's r²SCAN states of our DFT code's structure on free atoms' orbitals, made orthogonal by Löwdin's method, so counts and shares are approximate.", "States within 0.3 eV of the valence-band top: 60% O 2p, 30% Co 3d, 1% In 5p, 1% In 5s and 7% in other orbitals. The highest filled state itself is 64% O 2p, 27% Co 3d, 1% In 5p and 7% in other orbitals.", "States within 0.3 eV of the conduction-band bottom: 79% Co 3d, 16% O 2p, 2% In 5s and 1% In 5p. The lowest empty state itself is 80% Co 3d, 15% O 2p, 2% In 5s and 2% In 5p.", "The analysis covers only Co 3d, In 5s, In 5p, I 5p and O 2p, so any other shell, such as the s of Co, counts among the other orbitals, however large its part."]}], "notes_on_the_results": {"notes": ["The remaining notes are on the crystal's structure and ground state.", "Without a U, the gap in r²SCAN of a compound with moments on an open d shell can be several times too narrow."]}, "run_times": {"this_property": ["Our DFT code, r²SCAN single point with density of states (24 atoms, 96 k-points, 768-point k-mesh for the density of states, spin-polarised): 94 s on 16 vCPUs (Intel Xeon)."]}}